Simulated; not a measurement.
{"formula": "Sr2TiGeO6", "space_group": "Fm-3m", "property": "relaxed structure and formation energy", "method": {"name": "r²SCAN", "program": "dft", "known_error": "On oxides and halides in our tests, it missed measured formation enthalpies by 0.07 eV per atom and volumes by 1% on average. Its competing phases and elements may have used one too. Put on one zero, their energies agreed within 0.13 meV per atom in nine of ten, but about one magnetic run in fifty ended in another state."}, "notes": ["A learned potential took the relaxation's first steps, and DFT finished it. No distortion of lower symmetry was looked for, except any that an order of spins or orbitals brings, so the crystal may be unstable against one.", "The hull is built from a list of measured and predicted phases of these elements, in the same method. Most of those were relaxed by a learned potential and then loosely by DFT, which in a few left the potential's cell as it was.", "In our tests the cohesive energies of 22 transition metals missed by 0.4 eV per atom on average, and a compound carries its elements' errors in proportion.", "Our list of phases has no other structure of this formula, so none was compared.", "In a wide-gap oxide of Ti, V, Nb, Ta, Mo or W, the gap in r²SCAN is typically 0 to 15% below the measured edge of absorption, by our tests."], "structure": {"cell": {"a": 7.705}, "sites": [["Sr", "8c", 0.25, 0.25, 0.25], ["Ti", "4a", 0, 0, 0], ["Ge", "4b", 0.5, 0.5, 0.5], ["O", "24e", 0.2539, 0, 0]], "relaxed_in": "r²SCAN", "before_relaxation": {"source": "a calculated one from the Alexandria database", "space_group": "Fm-3m", "cell": {"a": 7.792}, "sites": [["Sr", "8c", 0.25, 0.25, 0.25], ["Ti", "4a", 0, 0, 0], ["Ge", "4b", 0.5, 0.5, 0.5], ["O", "24e", 0.2534, 0, 0]]}}, "values": {"formation_energy_eV_per_atom": -2.979, "energy_above_hull_meV_per_atom": 9, "cohesive_energy_eV_per_atom": 5.9, "band_gap_eV": 3.17, "gap_is_direct": true, "least_direct_gap_eV": 3.17, "density_g_per_cm3": 5.69, "volume_Å3_per_atom": 11.44, "magnetic_order": "none", "dimensions_of_bonding": 3, "is_polar": false, "nearest_neighbours_Å": {"Ge–O": 1.9, "Ti–O": 1.96, "Sr–O": 2.72}, "neighbours": {"Sr": "12 O at 2.72 Å [SrO₁₂ cuboctahedron]", "Ti": "6 O at 1.96 Å [TiO₆ octahedron]", "Ge": "6 O at 1.90 Å [GeO₆ octahedron]", "O": "1 Ge at 1.90 Å, 1 Ti at 1.96 Å (Ge–O–Ti 180°) and 4 Sr at 2.72 Å"}, "shortest_distances_of_other_pairs_Å": {"Sr–Ti": 3.34, "Sr–Ge": 3.34, "Sr–Sr": 3.85, "Ti–Ge": 3.85}, "lowest_mixture_of_other_formulas": [{"formula": "SrGeO3", "space_group": "P-1", "share_of_atoms": 0.5, "formation_energy_eV_per_atom": -2.521, "structure_is_from": "the Materials Project"}, {"formula": "SrTiO3", "space_group": "I4/mcm", "share_of_atoms": 0.5, "formation_energy_eV_per_atom": -3.454, "structure_is_from": "the Materials Project"}], "energy_above_that_mixture_meV_per_atom": 9}, "notes_on_the_results": {"notes": ["The formation energy is relative to fcc Sr (ferromagnetic in r²SCAN, unlike the real metal; the moments lower it by about 8 meV per atom), ω-Ti (lower in r²SCAN than its usual form), diamond Ge and O₂ molecules.", "The relaxed crystal is itself among the listed phases, one from our own calculations.", "No moments survive from a start with parallel spins.", "The band gap is direct, at Γ."]}, "run_times": {"relaxation_and_ground_state": ["The learned potential PET-MAD, first guess at the structure, which DFT may not use (10 atoms): 16 s on 4 vCPUs (AMD EPYC).", "r²SCAN single point, 2 runs (10 atoms): 6 s (7×7×7 k-mesh) and 9 s (5×5×5 k-mesh, spin-polarised) on 4 vCPUs (AMD EPYC).", "r²SCAN relaxation (10 atoms, 5×5×5 k-mesh, 4 steps): 6 s on 4 vCPUs (AMD EPYC).", "r²SCAN single point with band energies, 2 runs (10 atoms, 5×5×5 k-mesh): 5 s (bands at 2 k-points) and 8 s (bands at 32 k-points) on 4 vCPUs (AMD EPYC).", "Together these used 3.3 vCPU-minutes."]}}